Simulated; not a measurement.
{"formula": "ZnNiGeO4", "space_group": "P4_122", "property": "altermagnetism and spin splitting", "method": {"name": "r²SCAN+U (U = 2.4 eV on Ni)", "program": "dft", "known_error": "Its classing of a given order agreed with a second analysis for all 137 antiferromagnets in our tests, so it is as sure as the calculated order and structure."}, "notes": ["The remaining notes are on the crystal's structure and ground state.", "In our tests on oxides of divalent Mn or Ni, the gap in r²SCAN with a U was mostly too narrow, by up to 1.8 eV.", "r²SCAN+U can choose the wrong magnetic order, or give one to a crystal that really has none."], "caution": "The crystal's structure or ground state is in some doubt; see the notes after the results.", "values": {"is_altermagnet": false, "largest_spin_moment_within_a_sphere_μB": 1.7, "best_other_order_less_best_altermagnet_meV_per_magnetic_atom": -5.8}, "structure": {"cell": {"a": 5.858, "c": 8.282}, "sites": [["Zn", "4a", 0, 0.2508, 0], ["Ni", "4b", 0.5, 0.2507, 0], ["Ge", "4c", 0.2515, 0.2515, 0.375], ["O", "8d", -0.0016, 0.2524, 0.7474], ["O", "8d", 0.2526, 0.4983, 0.5007]], "relaxed_in": "r²SCAN+U (U = 2.4 eV on Ni)", "starting_structure": "a calculated one from the Open Quantum Materials Database"}, "ground_state": {"method": "r²SCAN+U", "program": "dft", "energy_above_hull_meV_per_atom": 48, "magnetic_order": "antiferromagnetic"}, "notes_on_the_results": {"notes": ["In the calculated order, spins are parallel out to 2.92 Å, and opposed in 3/4 of the Ni–Ni pairs at 5.07 Å and in all at 5.86 Å. The real crystal's pattern can be another.", "It isn't an altermagnet, since a translation takes one spin's atoms to the other's, which makes the two spins' bands the same at every k-point. Of the orders that were searched, the best altermagnet lies 5.8 meV per Ni higher. That compares the best order of each sort on the structure and k-points of the search's rougher runs, and so leaves out what each gains by relaxing.", "The remaining notes are on the crystal's structure and ground state.", "The crystal lies 48 meV per atom above another structure of this formula, one from OQMD in space group P4_122 too but with its atoms arranged differently."]}}